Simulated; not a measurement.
{"material": "amorphous Zr₆₇Al₃₃ oxide", "nominal_atomic_percent": {"Al": 11.64, "O": 64.73, "Zr": 23.63}, "how_its_cells_were_made": "The learned potential PET-MAD-S 1.6 cooled 6 melts of about 102 atoms (starting temperature 3600 to 3900 K) at 79 to 87 K/ps, with its pressure corrected to DFT's, to 45% of their starting temperature, and then to 300 K in a few ps. VASP, in r²SCAN+rVV10 without spin, then relaxed each glass's atoms and volume at 0 K. Springs kept the hot anions from pairing. So fast a quench leaves more disorder than a real glass has, and the composition may really crystallise or unmix.", "cells": 6, "density": {"method": "The volume that VASP's r²SCAN+rVV10 gave after the learned potential's quench.", "known_error": "It was 4% from the measured density (root mean square) in 45 oxide glasses and dense films.", "g_per_cm3": 4.86}, "thermal_conductivity": {"method": "Calculated by the harmonic theory of Allen and Feldman, in r²SCAN+rVV10 without spin, by our plane-wave PAW DFT code. That relaxed each cell's atoms again at its volume, to 0.003 eV/Å, and found its force constants by perturbation theory, at 500 eV and Γ. They were interpolated to 4×4×4 wavevectors, with the long-ranged forces of the Born charges. A mode's diffusivity sums its couplings to the others by the heat flux, and we gave that sum's delta function a Gaussian's standard deviation of 1.2 meV, which is four spacings of the lower half of the modes. The modes have Bose–Einstein statistics, and the structure is frozen at every temperature. Anharmonicity, the long free paths of sound waves, any electrons' heat and a film's interfaces are left out.", "known_error": "It usually reads low, and it failed its check on films. For about 55 bulk oxide glasses at room temperature, it gave a median 0.8 of the measured value, and 0.65 to 1.1 for eight in ten. About a quarter of those were measured as diffusivities, which we multiplied by our own heat capacities. For 19 oxide and nitride films the median was 0.8 too, but that range was 0.5 to 1.6, and it predicted the changes between one laboratory's films no better than assuming none. In–Zn and In–Ga–Zn oxides read 0.45 to 0.75, and no oxide of Hf or Zr could be checked. Other temperatures are nearly unchecked, and the cold values can be much lower still, as Si₃N₄'s was at 100 K.", "numerical_tests": "In tests on three to fourteen oxide cells each, other k-points, a higher cutoff or HSE06 moved the value at 300 K by under 2%. Twice the atoms moved Al₂O₃'s by 2%, and SiO₂'s by −1 ± 8%. VASP's force constants, with our own sum, agreed within 3% in two cells.", "cautions": ["Some of these results are doubtful; see the notes after them."], "at_300_k_w_per_m_k": 1.06, "its_standard_error_over_the_cells": 0.02, "by_cell_at_300_k_w_per_m_k": {"1": 1.02, "2": 1.08, "3": 1.1, "4": 1.01, "5": 1.1, "6": 1.08}, "thermal_diffusivity_at_300_k_mm2_per_s": 0.424, "by_temperature_w_per_m_k": {"100 K": 0.476, "150 K": 0.696, "200 K": 0.86, "250 K": 0.978, "300 K": 1.06, "400 K": 1.17, "500 K": 1.23, "600 K": 1.26}, "notes_on_the_results": {"cautions": ["In cell 5, some interpolated modes away from Γ are imaginary, and are left out.", "In cell 5, halving or doubling the Gaussian changes the value at 100 K by 16%."]}}, "minimum_thermal_conductivity": {"method": "Cahill and Pohl's formula, for comparison, with the speeds of sound from Voigt's averages of VASP's r²SCAN+rVV10 elastic constants. For those a learned potential proposed how the ions follow a strain.", "known_error": "For about 75 oxides and nitrides, the value at 300 K was a median 1.0 times the measured one, and 0.7 to 1.6 for eight in ten. Such cells' Young's moduli average about a fifth under the measured ones, so the speeds are probably a tenth low.", "longitudinal_and_transverse_speeds_km_per_s": [6.31, 3.31], "at_300_k_w_per_m_k": 1.2, "at_high_temperature_w_per_m_k": 1.4}, "thermodynamics": {"method": "Our harmonic sums over the same r²SCAN+rVV10 modes of our DFT code, at constant volume.", "known_error": "They weren't checked against measurements. They leave out anharmonicity, expansion, the glass transition and the configurational entropy.", "heat_capacity_j_per_g_k": {"100 K": 0.182, "150 K": 0.297, "200 K": 0.391, "250 K": 0.463, "300 K": 0.516, "400 K": 0.585, "500 K": 0.625, "600 K": 0.649}, "vibrational_entropy_at_300_k_j_per_k_and_mole_of_atoms": 17.0, "zero_point_energy_mev_per_atom": 75.0}, "vibrations": {"method": "Our sums over the same harmonic r²SCAN+rVV10 modes and Allen–Feldman diffusivities of our DFT code, with the cells pooled. A participation ratio is 1 where all atoms share a mode's energy equally.", "known_error": "They weren't checked against measurements. In four cells of various glasses, VASP's wavenumbers agreed within about 5 cm⁻¹ (root mean square). So small a cell describes the lowest band poorly, and overstates a localised mode's participation ratio.", "columns": ["per cent of the modes", "their mean diffusivity in mm²/s", "per cent of the conductivity at 300 K", "their mean participation ratio at Γ", "per cent of the infrared intensity at Γ, by the Born charges of every cell"], "by_wavenumber_per_cm": {"0 to 50": [0.8, 1.63, 4.3, 0.21, 0.1], "50 to 100": [4.1, 0.731, 9.6, 0.26, 0.7], "100 to 150": [7.2, 0.553, 12.5, 0.3, 1.4], "150 to 200": [8.3, 0.492, 12.5, 0.36, 2.9], "200 to 250": [8.6, 0.457, 11.6, 0.43, 5.9], "250 to 300": [8.4, 0.41, 9.8, 0.46, 8.4], "300 to 350": [8.0, 0.365, 7.8, 0.48, 10.1], "350 to 400": [7.6, 0.356, 6.8, 0.45, 11.6], "400 to 450": [7.5, 0.345, 6.0, 0.42, 11.6], "450 to 500": [7.4, 0.324, 5.1, 0.41, 10.9], "500 to 550": [6.5, 0.315, 4.1, 0.37, 9.4], "550 to 600": [5.6, 0.284, 2.9, 0.33, 7.6], "600 to 650": [4.2, 0.279, 1.9, 0.32, 5.5], "650 to 700": [4.1, 0.284, 1.7, 0.27, 3.1], "700 to 750": [4.1, 0.287, 1.5, 0.27, 3.7], "750 to 800": [3.6, 0.265, 1.1, 0.21, 3.2], "800 to 850": [2.3, 0.256, 0.6, 0.14, 2.1], "850 to 900": [1.4, 0.151, 0.2, 0.06, 1.1], "900 to 950": [0.4, 0.092, 0.0, 0.04, 0.5], "950 to 1000": [0.1, 0.139, 0.0, 0.02, 0.1]}}, "dielectric_response": {"method": "Perturbation theory in r²SCAN+rVV10 by our DFT code, on a shifted 2×2×2 mesh, with the ions' part from the harmonic modes at Γ. One soft mode can dominate that part in a cell, so these are medians over every cell.", "known_error": "These weren't themselves checked against measurements. In 356 oxide cells both constants were a median 2% above those of a method in VASP, whose static constant erred by about 25% against measured oxides. That one was 1.6 to 1.8 times too high for five of nine films with much La or Zr, and only 0.4 to 0.6 of the four highest measured constants, those of Nb₂O₅, SrTa₂O₆, LaLuO₃ and a bismuth borate.", "electronic_dielectric_constant": 4.17, "static_dielectric_constant": 18.8, "mean_born_charges_e": {"Al": 2.99, "O": -2.36, "Zr": 5.01}}, "run_times": ["r²SCAN+rVV10 relaxation, perturbation theory with a field and Allen–Feldman sums in our DFT code, 6 runs (102 atoms): 476 to 542 s each on 16 vCPUs (AMD EPYC)."]}